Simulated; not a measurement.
{"formula": "ScGa2", "space_group": "I4_1/amd", "property": "orbital make-up of the electronic states", "method": {"name": "r²SCAN, with Löwdin's projections of the states", "program": "our DFT code", "known_error": "In our tests on 61 crystals, our DFT code and VASP agreed within 0.05 eV on a centre and 1 point on a share nine times in ten, but another choice of orbitals often changes a share by 10 to 60% of itself, and typically moves a centre by 0.1 eV, or by 0.3 for an early metal's d and 0.7 for a metal's p."}, "notes": ["Our DFT code projects the states on free atoms' orbitals, made orthogonal by Löwdin's method, and our own script averages over energy, so counts and shares are approximate.", "A shell's centre is the mean energy of the middle 80% of its filled states, over all its element's atoms, and its marks are the means around their 10% and 90% points. Its count includes its share of the bonds, so a formally empty shell has one too.", "Energies are from the Fermi level, and states are counted down to −17 eV. A shell may have gaps between its marks, so its centre is a mean and needn't be a level. Weight in a distant band can pull a mark far out, and the centre too.", "Densities of states are of both spins, and are converged to about 5%, except beside narrow peaks and in dips. Those at the Fermi level are averaged over about 0.1 eV, so beside a steep edge they take in its tail.", "The rest of the states lies in shells that aren't named, such as most elements' outer s, or in no orbital, as between the atoms. Most metals' empty p shells aren't projected on, so their neighbours' counts and shares take in part of that weight.", "The d shell of Sc is wide enough to take in part of the neighbours' states, so its weight in the filled states and at the Fermi level can be too high."], "structure": {"origin_choice": 2, "cell": {"a": 4.079, "c": 25.552}, "sites": [["Sc", "8e", 0, 0.25, 0.299], ["Ga", "8e", 0, 0.25, 0.1236], ["Ga", "8e", 0, 0.25, 0.7861]], "relaxed_in": "r²SCAN", "starting_structure": "a calculated one from the Alexandria database"}, "values": {"filled_shells": {"Sc 3d": {"electrons_per_atom": 2.0, "centre_eV": -1.72, "lower_mark_eV": -5.7, "upper_mark_eV": -0.2}, "Ga 4s": {"electrons_per_atom": 1.1, "centre_eV": -6.12, "lower_mark_eV": -9.2, "upper_mark_eV": -2.2}, "Ga 4p": {"electrons_per_atom": 2.1, "centre_eV": -3.05, "lower_mark_eV": -7.7, "upper_mark_eV": -0.6}}, "states_at_the_fermi_level_per_eV_per_atom": 0.52, "mean_states_per_eV_per_atom_in_ranges_from_the_fermi_level": {"−1.5 to 0 eV": 0.57, "−0.3 to 0 eV": 0.65, "0 to 0.3 eV": 0.4, "0 to 1.5 eV": 0.35}, "shares_at_the_fermi_level_percent": {"Sc 3d": 54, "Ga 4p": 37, "Ga 4s": 5, "the rest": 3}, "states_at_the_fermi_level_per_eV_per_atom_of_its_element": {"Sc 3d": 0.85, "Ga 4s": 0.04, "Ga 4p": 0.29}}, "ground_state": {"method": "r²SCAN", "program": "our DFT code", "energy_above_hull_meV_per_atom": 60, "magnetic_order": "none"}, "notes_on_the_results": {"notes": ["Within 1.5 eV of the Fermi level the density of states, per eV and atom and averaged over about 0.1 eV, is highest (0.68) at −0.25 eV. It stays above half of that from −2.63 to +0.38 eV, which reaches beyond those 1.5 eV. Within 1.5 eV of the Fermi level it is lowest (0.28) at +1.20 eV.", "The remaining notes are on the crystal's structure and ground state.", "The crystal lies 60 meV per atom above another structure of this formula, a measured one (COD 1523235) in space group Imma."]}, "run_times": {"this_property": ["Our DFT code, r²SCAN single point with density of states (12 atoms, 9×9×9 k-mesh, 16×16×16 k-mesh for the density of states): 66 s on 16 vCPUs (Intel Xeon)."]}}